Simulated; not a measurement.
{"formula": "Zr6C4Sb", "space_group": "Cmcm", "property": "relaxed structure and formation energy", "method": {"name": "r²SCAN", "program": "dft", "known_error": "On alloys and other crystals with few anions or none in our tests, it missed measured formation enthalpies by 0.05 eV per atom and volumes by 1.5% on average. Its competing phases and elements may have used any of our builds. Put on one zero, their energies agreed within 0.13 meV per atom in nine of ten, but about one magnetic run in fifty ended in another state."}, "notes": ["A learned potential took the relaxation's first steps, and DFT finished it. No distortion of lower symmetry was looked for, except any that an order of spins or orbitals brings, so the crystal may be unstable against one.", "The values with spin–orbit coupling rest on a further run, with no atom moved. All the others leave it out.", "The hull is built from a list of measured and predicted phases of these elements, in the same method. Most of those were relaxed by a learned potential and then loosely by DFT, which in a few left the potential's cell as it was.", "In our tests the cohesive energies of 22 transition metals missed by 0.4 eV per atom on average, and a compound carries its elements' errors in proportion.", "The states at the Fermi level are averaged over about 0.1 eV.", "A label such as Zr1 counts that element's sites, in the structure's order.", "The formation energy is relative to ω-Zr (lower in r²SCAN than its usual form), graphite and rhombohedral Sb.", "Our list of phases has no other structure of this formula, so none was compared."], "values": {"formation_energy_eV_per_atom": -0.946, "energy_above_hull_meV_per_atom": 10, "cohesive_energy_eV_per_atom": 7.05, "band_gap_eV": 0.0, "states_at_fermi_level_per_eV_per_atom": 0.19, "unenhanced_sommerfeld_coefficient_mJ_per_K2_per_mol_of_atoms": 0.44, "density_g_per_cm3": 6.86, "volume_Å3_per_atom": 15.78, "magnetic_order": "none", "formation_energy_with_spin_orbit_eV_per_atom": -0.947, "band_gap_with_spin_orbit_eV": 0.0, "states_at_fermi_level_with_spin_orbit_per_eV_per_atom": 0.19, "dimensions_of_bonding": 3, "is_polar": false, "nearest_neighbours_Å": {"Zr–C": 2.24, "Zr–Sb": 2.83}, "neighbours": {"Zr1": "6 C (2 at 2.39 and 4 at 2.44 Å) and 12 Zr at 3.15 to 3.46 Å [ZrC₆ octahedron]", "Zr2": "2 C at 2.35 Å (154° apart), 3 Sb (2 at 2.83 and 1 at 3.38 Å) and 10 Zr (4 at 3.20, 2 at 3.46 and 4 at 3.68 Å)", "Zr3": "5 C (1 at 2.27, 2 at 2.40 and 2 at 2.44 Å), 12 Zr at 3.19 to 3.68 Å and 1 Sb at 3.34 Å", "Zr4": "3 C (1 at 2.24 and 2 at 2.28 Å), 2 Sb at 2.91 Å and 10 Zr at 3.15 to 3.71 Å", "C1 and C2": "6 Zr at 2.24 to 2.44 Å", "Sb": "9 Zr (6 at 2.83 to 2.91 and 3 at 3.34 to 3.38 Å)"}, "shortest_distances_of_other_pairs_Å": {"Sb–Sb": 3.46}, "lowest_mixture_of_other_formulas": [{"formula": "ZrC", "space_group": "Fm-3m", "share_of_atoms": 0.545, "formation_energy_eV_per_atom": -1.003, "structure_is_from": "the Materials Project"}, {"formula": "Zr3CSb", "space_group": "Cmcm", "share_of_atoms": 0.455, "formation_energy_eV_per_atom": -0.9, "structure_is_from": "Alexandria"}], "energy_above_that_mixture_meV_per_atom": 10}, "structure": {"cell": {"a": 3.461, "b": 11.256, "c": 17.82}, "sites": [["Zr", "4a", 0, 0, 0], ["Zr", "4c", 0, 0.1376, 0.25], ["Zr", "8f", 0, 0.2748, 0.5764], ["Zr", "8f", 0, 0.4643, 0.1458], ["C", "8f", 0, 0.0898, 0.1214], ["C", "8f", 0, 0.3604, 0.0389], ["Sb", "4c", 0, 0.8369, 0.25]], "relaxed_in": "r²SCAN", "before_relaxation": {"source": "a calculated one from the Alexandria database", "space_group": "Cmcm", "cell": {"a": 3.465, "b": 11.271, "c": 17.935}, "sites": [["Zr", "4a", 0, 0, 0], ["Zr", "4c", 0, 0.1362, 0.25], ["Zr", "8f", 0, 0.2745, 0.5763], ["Zr", "8f", 0, 0.4645, 0.1456], ["C", "8f", 0, 0.0905, 0.1213], ["C", "8f", 0, 0.3606, 0.0386], ["Sb", "4c", 0, 0.8376, 0.25]]}}, "notes_on_the_results": {"notes": ["Through its 2 to 6 C, each Zr shares edges with 0 to 12 Zr, and corners with 6 to 10 Zr (Zr–C–Zr 87 to 179°). That count leaves out Sb.", "No lower state came from starting with parallel spins."]}, "run_times": {"relaxation_and_ground_state": ["The learned potential PET-MAD, first guess at the structure, which DFT may not use (22 atoms): 12 s on 4 vCPUs (Intel Xeon).", "r²SCAN single point, 2 runs (22 atoms): 23 s (120 k-points, light settings) and 24 s (40 k-points, spin-polarised) on 4 vCPUs (AMD EPYC).", "r²SCAN single point, 3 runs (22 atoms): from 13 s (120 k-points, spin-polarised, light settings) to 18 s (300 k-points) on 16 vCPUs (AMD EPYC), summing to 47 s.", "r²SCAN relaxation (22 atoms, 225 k-points, 5 steps): 25 s on 16 vCPUs (AMD EPYC).", "r²SCAN single point with band energies (22 atoms, 160 k-points, bands at 150 k-points): 28 s on 16 vCPUs (AMD EPYC).", "r²SCAN single point with density of states (22 atoms, 54 k-points, 432-point k-mesh for the density of states): 19 s on 16 vCPUs (AMD EPYC).", "r²SCAN+SOC single point with density of states (22 atoms, 54 k-points, 432-point k-mesh for the density of states): 70 s on 16 vCPUs (AMD EPYC).", "Together these used 54 vCPU-minutes."]}}